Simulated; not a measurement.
{"series": "The size of Cu on a site of Ti in metals", "what_changes": "the host", "about": "These values are gathered from the members' own records, and the series may have further members that aren't given here. A pair of members is compared in the methods that have both. The methods disagree on it if two put it in opposite orders, each by more than any stated margin, and it's otherwise too close to tell if one is within that margin. Signs are counted likewise. A percentage is null where the mean size is within the margin. Agreement between methods doesn't show that they're right.", "quantities": [{"quantity": "the relaxation volume, in Å³", "methods_and_checks": ["Plane-wave PAW DFT, from supercells' stresses, with each method on its own lattice. On about 4×4×4 k-points the main method (PBEsol, or RPBE in Fe, Co and Ni) missed 63 measured volumes of solutes and vacancies in elemental metals by just over 25% of their mean size on average, with every clear sign right, which narrowly fails a mark that was set beforehand. It was worst in iron and for both vacancies that were checked, whose contractions came out about twice the measured ones. No compound was checked. The series' departures from straight lines depend on the k-mesh, and are unsure."], "members": [{"member": "rock-salt TiC", "PBEsol": -0.9, "r²SCAN": -0.8, "RPBE": -0.4}, {"member": "rock-salt TiN", "PBEsol": 0.4, "r²SCAN": 0.3, "RPBE": 0.8}], "agreement": {"margin": 0.7, "all methods": {"on_each_member's_sign": {"agree": 0, "disagree": 0, "too_close_to_tell": 2}, "on_each_pair's_order": {"agree": 1, "disagree": 0}}, "r²SCAN against PBEsol": {"on_each_member's_sign": {"agree": 1, "disagree": 0, "too_close_to_tell": 1}, "on_each_pair's_order": {"agree": 1, "disagree": 0}, "mean_difference": 0.0, "mean_absolute_difference_as_percent_of_the_mean_size": null, "mean_absolute_difference_in_changes_between_members_as_percent_of_their_mean_size": 15.4}, "RPBE against PBEsol": {"on_each_member's_sign": {"agree": 0, "disagree": 0, "too_close_to_tell": 2}, "on_each_pair's_order": {"agree": 1, "disagree": 0}, "mean_difference": 0.45, "mean_absolute_difference_as_percent_of_the_mean_size": null, "mean_absolute_difference_in_changes_between_members_as_percent_of_their_mean_size": 7.7}}}]}